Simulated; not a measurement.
{"formula": "YTe2", "space_group": "P4/nmm", "property": "surface energy and work function", "of": {"face": "(1 0 0)", "termination": "half a plane of YTe2, with YTe2 at 2.21 Å beneath it as cut"}, "method": {"name": "r²SCAN+rVV10 on a slab", "program": "dft", "known_error": "In our r²SCAN tests, work functions were 0.2 eV too low on average and up to 0.7 (37 faces of 16 crystals), and five elements' mean surface energies within 21% of measurement; compounds' are untested."}, "notes": ["The surface stress is rough: in our test on one face of a metal, it went from 0.8 to 1.9 N/m with the mesh and the thickness.", "The cut leaves half of one plane on each side, and a face that ends in a whole plane can have very different values.", "The cut breaks 17.9 Y–Te (3.25 to 3.26 Å) and 5.1 Te–Te (3.13 Å) bonds per nm², for the two new faces together.", "The slab is bare and stoichiometric. A learned potential (PET-OMat) chose its cut and starting positions, from which r²SCAN+rVV10 relaxed it, with its middle held. A reconstruction may have been missed, and no other thickness was tried.", "The values leave out spin–orbit coupling.", "The remaining notes are on the crystal's structure and ground state.", "A real form can lie above another if it is made at high pressure or temperature. DFT can also misrank two forms, as r²SCAN puts rutile above anatase, and hcp Co above bcc."], "structure": {"origin_choice": 2, "cell": {"a": 4.429, "c": 8.847}, "sites": [["Y", "2c", 0.25, 0.25, 0.271], ["Te", "2a", 0.75, 0.25, 0], ["Te", "2c", 0.25, 0.25, 0.6286]], "relaxed_in": "r²SCAN+rVV10", "starting_structure": "a calculated one from the Materials Project", "slab": {"atoms": 48, "thickness_A": 17.7, "surface_cell": {"a": 8.86, "b": 9.89, "gamma": 63.4}}}, "values": {"surface_energy_J_per_m2": 0.65, "work_function_eV": 4.36, "tensile_surface_stress_averaged_over_directions_N_per_m": 0.8, "outer_atoms_move_out_from_slab_middle_A": {"Y": -0.57, "Te": {"least": -0.06, "greatest": 0.26}}}, "ground_state": {"method": "r²SCAN+rVV10", "program": "dft", "energy_above_hull_meV_per_atom": 40, "magnetic_order": "none"}, "notes_on_the_results": {"notes": ["Another cut of this face gives 0.57 J/m².", "The remaining notes are on the crystal's structure and ground state.", "Another structure of this formula, one from Alexandria in space group Immm, lies 19 meV per atom below the crystal."]}, "run_times": {"this_property": ["The learned potential PET-OMat, first guess at the structure, which DFT may not use (6 atoms): 11 s on 4 vCPUs (Intel Xeon).", "The learned potential PET-OMat, screening and relaxations of candidate slabs, 3 runs (at most 112 atoms): from 30 s (1 face) to 2.9 min (12 faces) on 16 vCPUs (AMD EPYC), summing to 4.2 min.", "r²SCAN+rVV10 relaxation in a fixed cell, 5 runs (cell with vacuum): from 12 s (12 atoms, 81 k-points, 4 steps) to 2.1 min (48 atoms, 20 k-points, 6 steps) on 16 vCPUs (AMD EPYC), summing to 4.5 min.", "r²SCAN+rVV10 single point, 10 runs: from 7 s (6 atoms, 1,352 k-points) to 1.9 min (48 atoms, 42 k-points, cell with vacuum) on 16 vCPUs (AMD EPYC), summing to 5.5 min.", "r²SCAN+rVV10 single point with band energies (48 atoms, 42 k-points, bands at 17 k-points, cell with vacuum): 2.9 min on 16 vCPUs (AMD EPYC).", "Together these used 4.6 vCPU-hours.", "These runs were for 5 cuts of its faces together."]}}